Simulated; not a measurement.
{"formula": "InIrO4", "space_group": "I4_1md", "property": "Mössbauer parameters", "of": {"nucleus": "193Ir"}, "method": {"name": "r²SCAN", "program": "dft", "known_error": "These runs use the DFT code's usual PAW data, as the ground state did."}, "notes": ["The hyperfine field rests on the calculated magnetic order, leaves out its orbital and dipolar parts, which can be as large, and isn't given as a value. It has hardly been tested at this nucleus, and may be several times off.", "Spin–orbit coupling is left out, which can move the gradients at and beside In and Ir. In our tests it moved some heavy elements' by next to nothing, and Bi's in Bi₂Se₃ by over half.", "The gradients are those of the magnetic state, whose order, uneven filling of the orbitals or slight distortion can give a site a gradient or an asymmetry that the structure's symmetry forbids.", "The gradient at Ir depends on how its open d shell is filled, which spin–orbit coupling, left out here, can change. In our tests on four salts of Fe with nearly degenerate d orbitals, the splittings were mostly 1.6 to 3 times too large.", "The remaining notes are on the crystal's structure and ground state.", "Without a U, r²SCAN can turn an insulating oxide or halide with moments into a metal.", "The magnetic orders were compared without spin–orbit coupling, which is strong on Ir, and can change which is lowest.", "r²SCAN can give a metal moments that are too large, or that the real one lacks, and can choose the wrong order."], "caution": "The crystal's structure or ground state is in some doubt; see the notes after the results.", "values": {"sites": {"Ir": {"isomer_shift_mm_per_s": -0.27, "quadrupole_splitting_mm_per_s": 5.27, "Vzz_1e21_V_per_m2": 33.9, "asymmetry": 0.24, "Vzz_axis": "at right angles to c (towards a neighbouring O)", "contact_hyperfine_field_T": null}}}, "structure": {"cell": {"a": 6.583, "c": 6.524}, "sites": [["In", "4a", 0, 0, 0], ["Ir", "4a", 0, 0, 0.4911], ["O", "8b", 0, 0.1869, 0.2666], ["O", "8b", 0, 0.1999, 0.7312]], "relaxed_in": "r²SCAN", "starting_structure": "a calculated one from the Alexandria database"}, "ground_state": {"method": "r²SCAN", "program": "dft", "energy_above_hull_meV_per_atom": 65, "magnetic_order": "antiferromagnetic"}, "notes_on_the_results": {"notes": ["The parameters are for atoms at rest. Velocities are for the γ ray of 73 keV. The splitting has the sign of eQVzz, for the ground level's tabulated quadrupole moment Q of +751 mb (Stone, IAEA, INDC(NDS)-0833, 2021).", "At Ir the calculation gives a contact hyperfine field of size 44.4 T.", "By Löwdin's projections in the DFT code, Ir's d orbitals hold 6.77 electrons, and dxy + dx²−y² − (dxz + dyz)/2 − dz² is +0.43, with z along the axis of Vzz. These counts move charge from anions to cations, so they compare only between sites with like neighbours, and to about 0.03 electron. A positive imbalance makes Vzz more positive, but uneven p orbitals, which aren't counted, often outweigh it.", "The isomer shift is against Ir metal, from the density at the nucleus by a straight line that is fitted to the measured shifts of 7 sites. So few sites make the known error itself unsure, and five of them are complex ions, which we calculated in salts of our own choice.", "The remaining notes are on the crystal's structure and ground state.", "Another structure of this formula, one from OQMD in space group P2_1/c, lies 40 meV per atom below the crystal.", "Spin–orbit coupling takes the ground state's density of states at the Fermi level from 0.06 to 0.08 per eV per atom.", "By the formula's charges, its Ir has four 5d electrons, and in an octahedron spin–orbit coupling usually leaves such an ion with no moment (J = 0). So the real crystal may well have no moments on Ir, and no order of them. In our tests K₂OsBr₆ and Ba₂YIrO₆ kept their moments even with the coupling, though both are really non-magnetic (Warzanowski et al., doi:10.1103/PhysRevB.108.125120, 2023; and Hammerath et al., arXiv:1707.06027, 2017)."]}, "run_times": {"this_property": ["r²SCAN single point with electric field gradients (12 atoms, 11×11×11 k-mesh, spin-polarised): 6.5 min on 4 vCPUs (Intel Xeon).", "r²SCAN single point with electric field gradients on a coarser k-mesh as a check (12 atoms, 9×9×9 k-mesh, spin-polarised): 4.4 min on 4 vCPUs (Intel Xeon).", "r²SCAN single point (12 atoms, 9×9×9 k-mesh, spin-polarised): 50 s on 16 vCPUs (AMD EPYC).", "Together these used 57 vCPU-minutes."]}}